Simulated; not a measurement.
{"material": "amorphous SiO₂/largely crystalline HfO₂ with an oxide layer of 50% Cs and 50% Nb", "family": "dipole layers between amorphous silica and largely crystalline hafnia", "design": {"dopant": "Cs", "codopant": "Nb", "share": 50}, "added_cations_1e14_per_cm2": {"Cs": 3.63, "Nb": 3.63}, "method": "Learned potentials made this structure. NEP89 quenched the two films, and PET-MAD relaxed them, and then, with every mass set to 25 u, melted the middle of the stack at 5000 K, held it at 3200 K for 4.5 ps, cooled it to 1400 K in 9 ps and then to 100 K, and relaxed it. r²SCAN at 500 eV (PAW, Γ point, dipole correction) then relaxed it for up to 12 steps, towards 0.12 eV/Å. Atoms tagged 0 stayed where the potentials put them, and those tagged 2 moved as one body. The undoped stacks' and crystalline oxides' values were calculated beforehand in the DFT code, with the same PAW files. A threshold shift is the vacuum step of a blank, which is the same stack with a layer of HfO₂, less this stack's.", "check_against_measurements": "This method missed its check: for six elements, differences between mean shifts were 0.32 V off, where 0.25 was allowed and predicting no change gives 0.44. That supports a large change's direction, and not its size. The other quantities are unchecked. No measured shift was compared for Cs. No measured shift was compared for Nb.", "limits": "There is no silicon channel, gate metal or fixed charge, and the layer was put at the interface by hand. The potentials have no explicit long-range electrostatics. PET-MAD's energies favour large dipoles more than r²SCAN's do, so it probably exaggerates differences between layers. The slab's free faces can set its gap. The melt's height is fixed by an assumed volume for each oxide, which the added thickness mostly repeats.", "note": "This is one small glass. Its step scatters from glass to glass by 0.6 to 1.2 V, depending on the layer, so only the mean of many is a prediction. A state's shares are as the DFT code divides it among the atoms, and another division would give other shares.", "zero_of_the_shifts": "The blank only adds HfO₂ to HfO₂, which should shift nothing, yet its vacuum step lies 0.26 ± 0.05 V from that of the stack with no layer, for an unknown cause. So the zero of these shifts is unsure by about that much, and those from the blank were mostly more negative than the measured ones.", "threshold_shift_of_all_cells_V": {"mean": -1.12, "standard_error": 0.103, "cells": 126, "mean_from_the_stack_with_no_layer": -0.86}, "r2SCAN": {"vacuum_step_hafnia_less_silica_eV": 0.098, "slab_gap_eV": 3.309, "highest_filled_state_shares": {"O": 0.95, "Si": 0.0, "Hf": 0.05, "Cs": 0.0, "Nb": 0.0}, "lowest_empty_state_shares": {"O": 0.33, "Si": 0.0, "Hf": 0.08, "Cs": 0.0, "Nb": 0.59}, "threshold_shift_V": -1.124, "largest_force_left_eV_per_angstrom": 0.088, "dopants": {"Cs": {"effective_coordination_number": 8.29, "oxygen_bond_angstrom": 3.149, "share_of_its_oxygens_on_Si": 0.47, "share_of_its_oxygens_on_Hf": 0.53}, "Nb": {"effective_coordination_number": 4.46, "oxygen_bond_angstrom": 1.903, "share_of_its_oxygens_on_Si": 0.12, "share_of_its_oxygens_on_Hf": 0.76}}, "Si_O_Si_bridges": 46, "oxygens_on_one_Si": 4, "O_O_bonds": 0}, "structure_from_the_learned_potentials": {"cell_angstrom": [10.5, 10.5, 30.0], "elements": "O Si O Si O O O O O O Si O Si O O O O Si O Si O O O Si O O Si O O O O Si Si Si O O Si O Si O O O O O O O Si Si Si O Si O Si Si O Si O O O O Si O Si Si O O O O O O Si O O Hf O O O O O O O Hf O O Hf O O Hf Hf Hf Hf O O O O O Hf O O O O O Hf O Hf Hf Hf O Hf O Hf Hf O O O Hf O Hf Hf O O O O Hf O O O O O O Hf O O Hf O O Hf O O Hf Hf O O O Cs O O O O O Nb O O O O Nb Cs Nb O Cs O O Cs Nb", "tags": "10001100010110110101101110011001111100011100111000100111100001000000010011211212221112221112221121211221212112211211211221221222211222112112221111111111111111111111", "positions_angstrom": [[1.095, 3.58, 10.13], [8.499, 0.38, 6.479], [6.005, 5.307, 8.071], [9.253, 5.872, 7.014], [7.744, 1.435, 12.274], [6.713, 4.345, 10.296], [2.183, 1.842, 8.26], [8.112, 10.235, 7.922], [0.698, 2.908, 6.339], [6.263, 8.932, 9.28], [9.8, 2.844, 7.186], [9.799, 5.445, 10.452], [1.006, 2.143, 9.365], [5.594, 0.103, 7.452], [4.501, 5.296, 11.95], [9.294, 10.384, 10.862], [1.512, 9.627, 7.928], [6.593, 8.223, 10.69], [10.091, 1.973, 8.523], [9.356, 6.877, 9.89], [4.633, 3.366, 10.139], [7.318, 10.379, 5.467], [6.873, 0.865, 9.909], [5.473, 4.097, 11.39], [6.976, 9.468, 11.715], [7.854, 5.862, 6.182], [1.434, 7.113, 6.164], [1.105, 9.482, 12.02], [2.59, 8.758, 9.91], [1.994, 0.681, 5.899], [9.397, 4.352, 7.552], [1.531, 8.239, 11.025], [0.176, 0.268, 11.64], [9.009, 2.28, 12.854], [1.067, 4.941, 12.515], [1.111, 3.237, 17.118], [5.011, 2.874, 6.264], [5.503, 6.865, 5.964], [4.252, 7.87, 5.971], [7.949, 7.328, 10.612], [2.498, 7.152, 11.837], [1.109, 1.076, 10.587], [9.069, 6.907, 8.277], [4.816, 9.271, 5.256], [0.138, 7.798, 10.334], [3.681, 6.311, 9.533], [6.671, 3.248, 14.306], [2.5, 8.381, 8.32], [2.096, 2.129, 6.655], [8.59, 2.023, 6.456], [3.966, 6.568, 11.021], [5.71, 4.23, 5.683], [5.738, 3.947, 8.947], [0.201, 4.376, 11.252], [9.586, 3.342, 11.815], [7.754, 0.288, 11.175], [1.481, 5.636, 15.594], [1.685, 7.072, 7.784], [0.053, 6.23, 6.046], [9.991, 10.393, 6.173], [1.025, 9.971, 6.398], [5.932, 3.38, 12.789], [6.66, 10.376, 8.634], [6.28, 5.552, 6.47], [3.852, 8.416, 7.438], [5.303, 1.534, 5.382], [3.381, 3.003, 6.23], [5.571, 2.79, 7.808], [1.128, 8.597, 5.57], [10.238, 1.159, 12.954], [5.718, 0.02, 5.829], [2.946, 6.941, 5.479], [2.692, 9.556, 19.254], [1.642, 1.38, 17.321], [6.329, 9.164, 22.925], [8.314, 3.044, 14.094], [3.616, 1.496, 16.893], [6.327, 3.917, 22.926], [1.046, 5.36, 21.105], [8.08, 3.591, 24.737], [8.079, 8.842, 24.738], [4.577, 5.031, 23.22], [0.152, 8.03, 20.144], [5.806, 1.279, 18.188], [9.746, 6.282, 20.439], [9.828, 9.165, 22.921], [1.086, 1.148, 24.684], [8.078, 10.28, 23.211], [6.402, 3.986, 20.595], [2.842, 0.538, 20.622], [4.218, 2.821, 18.394], [9.831, 1.19, 22.73], [4.58, 1.148, 24.684], [2.825, 3.918, 22.927], [4.652, 4.95, 21.154], [9.619, 8.378, 17.667], [4.58, 10.278, 23.212], [4.72, 10.217, 21.09], [1.076, 3.588, 24.744], [7.044, 9.645, 16.486], [7.212, 6.575, 17.004], [6.328, 6.441, 22.735], [2.828, 7.694, 24.316], [8.11, 5.014, 21.075], [2.828, 2.442, 24.311], [1.479, 5.145, 17.67], [9.829, 2.444, 24.312], [1.581, 0.295, 15.559], [7.63, 8.274, 17.845], [1.074, 8.842, 24.738], [1.078, 5.029, 23.219], [6.339, 8.235, 20.83], [4.873, 2.41, 20.348], [2.831, 1.195, 22.724], [7.514, 9.943, 20.941], [3.879, 8.162, 18.433], [4.574, 3.589, 24.74], [2.961, 5.886, 20.532], [5.526, 0.445, 16.307], [9.831, 3.914, 22.925], [8.071, 1.152, 24.682], [4.441, 7.408, 20.301], [1.084, 6.401, 24.688], [1.077, 10.281, 23.211], [4.32, 4.003, 16.698], [2.833, 6.444, 22.732], [2.827, 9.169, 22.93], [9.828, 6.44, 22.734], [8.08, 6.4, 24.69], [4.546, 6.618, 17.175], [6.264, 0.857, 20.163], [6.326, 1.191, 22.726], [4.58, 8.838, 24.738], [6.329, 7.692, 24.316], [10.336, 5.478, 18.684], [7.476, 2.365, 20.404], [9.829, 7.697, 24.314], [2.254, 6.864, 18.856], [5.944, 8.934, 18.945], [6.326, 2.443, 24.31], [8.08, 5.03, 23.217], [4.578, 6.398, 24.694], [0.377, 0.171, 18.316], [2.924, 4.455, 18.998], [7.428, 7.453, 14.13], [2.536, 7.946, 14.322], [6.442, 4.635, 15.137], [6.006, 4.331, 18.612], [6.087, 1.976, 15.082], [7.866, 7.372, 19.872], [1.377, 6.424, 13.889], [4.222, 10.395, 14.602], [4.296, 9.337, 16.805], [5.256, 7.612, 11.35], [10.346, 7.199, 13.764], [5.725, 5.248, 16.92], [10.211, 2.535, 20.235], [2.85, 9.426, 15.447], [1.951, 8.495, 17.039], [2.95, 2.946, 14.277], [2.522, 1.847, 19.156], [1.122, 0.011, 21.176], [4.106, 0.398, 11.503], [0.721, 8.84, 18.541]]}, "structure_after_r2SCAN": {"cell_angstrom": [10.5, 10.5, 30.0], "elements": "O Si O Si O O O O O O Si O Si O O O O Si O Si O O O Si O O Si O O O O Si Si Si O O Si O Si O O O O O O O Si Si Si O Si O Si Si O Si O O O O Si O Si Si O O O O O O Si O O Hf O O O O O O O Hf O O Hf O O Hf Hf Hf Hf O O O O O Hf O O O O O Hf O Hf Hf Hf O Hf O Hf Hf O O O Hf O Hf Hf O O O O Hf O O O O O O Hf O O Hf O O Hf O O Hf Hf O O O Cs O O O O O Nb O O O O Nb Cs Nb O Cs O O Cs Nb", "tags": "10001100010110110101101110011001111100011100111000100111100001000000010011211212221112221112221121211221212112211211211221221222211222112112221111111111111111111111", "positions_angstrom": [[1.087, 3.576, 10.052], [8.499, 0.38, 6.479], [6.005, 5.307, 8.071], [9.253, 5.872, 7.014], [7.753, 1.335, 12.289], [6.7, 4.314, 10.287], [2.183, 1.842, 8.26], [8.112, 10.235, 7.922], [0.698, 2.908, 6.339], [6.257, 8.923, 9.251], [9.8, 2.844, 7.186], [9.758, 5.42, 10.424], [1.004, 2.122, 9.351], [5.594, 0.103, 7.452], [4.498, 5.263, 11.908], [9.301, 10.325, 10.856], [1.512, 9.627, 7.928], [6.559, 8.189, 10.655], [10.091, 1.973, 8.523], [9.333, 6.862, 9.887], [4.601, 3.365, 10.085], [7.318, 10.379, 5.467], [6.891, 0.846, 9.912], [5.439, 4.049, 11.352], [6.96, 9.414, 11.686], [7.854, 5.862, 6.182], [1.434, 7.113, 6.164], [1.125, 9.45, 11.992], [2.588, 8.729, 9.902], [1.994, 0.681, 5.899], [9.397, 4.352, 7.552], [1.51, 8.196, 10.999], [0.184, 0.231, 11.624], [9.007, 2.232, 12.797], [1.033, 4.805, 12.425], [0.885, 2.966, 16.73], [5.011, 2.874, 6.264], [5.503, 6.865, 5.964], [4.252, 7.87, 5.971], [7.91, 7.285, 10.579], [2.448, 7.035, 11.704], [1.104, 1.054, 10.567], [9.069, 6.907, 8.277], [4.816, 9.271, 5.256], [0.11, 7.788, 10.309], [3.736, 6.25, 9.456], [6.627, 3.094, 14.172], [2.5, 8.381, 8.32], [2.096, 2.129, 6.655], [8.59, 2.023, 6.456], [3.952, 6.514, 10.957], [5.71, 4.23, 5.683], [5.738, 3.947, 8.947], [0.147, 4.308, 11.17], [9.533, 3.24, 11.671], [7.761, 0.222, 11.168], [1.252, 5.477, 15.405], [1.685, 7.072, 7.784], [0.053, 6.23, 6.046], [9.991, 10.393, 6.173], [1.025, 9.971, 6.398], [5.876, 3.22, 12.665], [6.66, 10.376, 8.634], [6.28, 5.552, 6.47], [3.852, 8.416, 7.438], [5.303, 1.534, 5.382], [3.381, 3.003, 6.23], [5.571, 2.79, 7.808], [1.128, 8.597, 5.57], [10.26, 1.146, 12.919], [5.718, 0.02, 5.829], [2.946, 6.941, 5.479], [2.468, 9.265, 18.961], [1.388, 1.104, 16.946], [6.052, 8.858, 22.566], [8.293, 3.031, 13.998], [3.378, 1.205, 16.559], [6.049, 3.611, 22.567], [0.785, 5.065, 20.744], [7.802, 3.285, 24.378], [7.801, 8.536, 24.379], [4.299, 4.725, 22.861], [-0.101, 7.742, 19.818], [5.576, 1.04, 17.872], [9.475, 5.994, 20.126], [9.55, 8.859, 22.562], [0.808, 0.843, 24.326], [7.8, 9.974, 22.852], [6.128, 3.669, 20.294], [2.581, 0.28, 20.276], [3.956, 2.541, 18.065], [9.553, 0.884, 22.371], [4.302, 0.843, 24.325], [2.548, 3.612, 22.568], [4.351, 4.638, 20.801], [9.452, 8.042, 17.326], [4.302, 9.973, 22.853], [4.451, 9.905, 20.747], [0.798, 3.283, 24.386], [6.926, 9.421, 16.23], [6.956, 6.373, 16.769], [6.051, 6.135, 22.376], [2.55, 7.389, 23.957], [7.827, 4.721, 20.721], [2.55, 2.136, 23.953], [1.176, 4.862, 17.4], [9.551, 2.138, 23.954], [1.415, 0.062, 15.15], [7.456, 8.031, 17.602], [0.796, 8.536, 24.38], [0.8, 4.724, 22.86], [6.064, 7.942, 20.519], [4.576, 2.091, 20.021], [2.553, 0.889, 22.365], [7.268, 9.658, 20.616], [3.659, 7.915, 18.092], [4.296, 3.283, 24.381], [2.698, 5.615, 20.186], [5.426, 0.208, 16.02], [9.554, 3.608, 22.566], [7.793, 0.846, 24.323], [4.198, 7.103, 19.937], [0.807, 6.096, 24.329], [0.799, 9.975, 22.852], [4.166, 3.704, 16.361], [2.555, 6.139, 22.373], [2.549, 8.863, 22.571], [9.55, 6.135, 22.376], [7.802, 6.095, 24.331], [4.252, 6.348, 16.843], [5.997, 0.546, 19.842], [6.049, 0.886, 22.367], [4.302, 8.533, 24.379], [6.051, 7.387, 23.958], [10.017, 5.156, 18.373], [7.198, 2.061, 20.059], [9.551, 7.391, 23.955], [1.966, 6.619, 18.492], [5.722, 8.689, 18.648], [6.048, 2.138, 23.951], [7.802, 4.725, 22.858], [4.301, 6.092, 24.335], [0.132, -0.116, 17.942], [2.662, 4.184, 18.651], [7.474, 7.213, 13.982], [2.602, 7.692, 14.13], [6.316, 4.481, 14.937], [5.745, 4.094, 18.346], [6.104, 1.775, 14.89], [7.632, 7.12, 19.582], [1.318, 6.302, 13.743], [4.149, 10.23, 14.314], [4.187, 9.11, 16.515], [5.212, 7.586, 11.29], [10.347, 7.174, 13.493], [5.486, 5.019, 16.681], [9.92, 2.221, 19.865], [2.761, 9.263, 15.169], [1.811, 8.36, 16.717], [2.805, 2.754, 14.053], [2.246, 1.563, 18.782], [0.859, -0.264, 20.801], [4.132, 0.395, 11.433], [0.517, 8.564, 18.245]]}, "run_times": ["melt and quench of 2 cells with the learned potential PET-MAD, 64 runs (164 atoms): 2,175 to 7,073 s each on 4 vCPUs (AMD EPYC, Intel Xeon).", "r²SCAN relaxation, 127 runs (164 atoms): 113 to 1,420 s each on 16 vCPUs (AMD EPYC, Intel Xeon).", "HSE06 single point, 4 runs (164 atoms): 481 to 994 s each on 16 vCPUs (AMD EPYC, Intel Xeon)."]}